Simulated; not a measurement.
{"formula": "CoSc7Cl12", "space_group": "R-3", "property": "orbital make-up of the electronic states", "method": {"name": "r²SCAN, with Löwdin's projections of the states", "program": "our DFT code", "known_error": "In our tests on 61 crystals, our DFT code and VASP agreed within 0.05 eV on a centre and 1 point on a share nine times in ten, but another choice of orbitals often changes a share by 10 to 60% of itself, and typically moves a centre by 0.1 eV, or by 0.3 for an early metal's d and 0.7 for a metal's p."}, "notes": ["Our DFT code projects the states on free atoms' orbitals, made orthogonal by Löwdin's method, and our own script averages over energy, so counts and shares are approximate.", "A shell's centre is the mean energy of the middle 80% of its filled states, over all its element's atoms, and its marks are the means around their 10% and 90% points. Its count includes its share of the bonds, so a formally empty shell has one too.", "Energies are from the valence-band top, and states are counted down to −12 eV, or −17 for Sc 3d and Cl 3p. A shell may have gaps between its marks, so its centre is a mean and needn't be a level. Weight in a distant band can pull a mark far out, and the centre too.", "The shares of the highest filled and the lowest empty state are means over any states that are degenerate with them. Those within 0.3 eV can differ, since a flatter band nearby can outweigh that state.", "The rest of the states lies in shells that aren't named, such as most elements' outer s, or in no orbital, as between the atoms. Most metals' empty p shells aren't projected on, so their neighbours' counts and shares take in part of that weight.", "The d shell of Sc is wide enough to take in part of the neighbours' states, so its weight in the filled states can be too high."], "caution": "The crystal's structure or ground state is in some doubt; see the notes after the results.", "values": {"filled_shells": {"Co 3d": {"electrons_per_atom": 7.8, "centre_eV": -1.99, "lower_mark_eV": -2.1, "upper_mark_eV": -1.9}, "Sc 3d": {"electrons_per_atom": 1.7, "centre_eV": -2.7, "lower_mark_eV": -6.4, "upper_mark_eV": -0.1}, "Cl 3p": {"electrons_per_atom": 5.5, "centre_eV": -5.64, "lower_mark_eV": -6.8, "upper_mark_eV": -4.5}}, "shares_within_0.3_eV_of_the_valence_band_top_percent": {"Sc 3d": 75, "Cl 3p": 5, "the rest": 19}, "shares_within_0.3_eV_of_the_conduction_band_bottom_percent": {"Sc 3d": 87, "Cl 3p": 8, "Co 3d": 1, "the rest": 4}, "shares_of_the_highest_filled_state_percent": {"Sc 3d": 74, "Cl 3p": 7, "the rest": 19}, "shares_of_the_lowest_empty_state_percent": {"Sc 3d": 86, "Cl 3p": 10, "the rest": 4}}, "structure": {"cell": {"a": 13.233, "c": 9.245}, "sites": [["Co", "3a", 0, 0, 0], ["Sc", "3b", 0, 0, 0.5], ["Sc", "18f", 0.0433, 0.1657, 0.8555], ["Cl", "18f", 0.0215, 0.5857, 0.6557], ["Cl", "18f", 0.047, 0.17, 0.338]], "relaxed_in": "r²SCAN", "starting_structure": "a calculated one from the Materials Project"}, "ground_state": {"method": "r²SCAN", "program": "our DFT code", "energy_above_hull_meV_per_atom": 0, "magnetic_order": "none"}, "notes_on_the_results": {"notes": ["The remaining notes are on the crystal's structure and ground state.", "In r²SCAN, a gap as narrow as this crystal's is often half the real one, or less."]}, "run_times": {"this_property": ["Our DFT code, r²SCAN single point with density of states (20 atoms, 4×4×4 k-mesh, 8×8×8 k-mesh for the density of states): 38 s on 16 vCPUs (AMD EPYC)."]}}